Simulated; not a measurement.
{"formula": "RuAl8", "space_group": "I4/mmm", "property": "optical response and colour of a metal", "method": {"name": "r²SCAN", "program": "dft", "known_error": "In our tests on 21 metals, its reflectance near 633 nm missed the measured one by 4 percentage points in the median, but by 19 to 28 in copper, TiN and AuAl₂, and in an earlier test by 38 in VN."}, "notes": ["The spectrum is that of independent particles, without local fields or spin–orbit coupling. The free electrons' damping isn't calculated, but taken as 0.1 eV. The transitions between bands are smeared by 0.1 eV, and their lifetimes, which would smooth peaks and dips, are left out.", "A reflectance is a flat surface's at normal incidence, and the colour is that of its mirror reflection in daylight. They and ε are means over polarisations. The film is free-standing and has that mean ε, and the sunlight is AM1.5G. The sphere is far smaller than the wavelength, and a value for a range is a mean over photon energy. The dip is the lowest clear local minimum from 390 to 750 nm, and its place is only rough.", "The lowest plasmon is taken as the first energy at which ε₁ rises through zero with an ε₂ under 2, or under 5 if that zero is sharp. The strongest peak of energy loss can lie far higher. Over 8 eV ε₁ often grazes zero, so the plasmon can be many eV wide, and another zero could have counted. Its energy hasn't been tested against measurement."], "structure": {"cell": {"a": 8.433, "c": 3.855}, "sites": [["Ru", "2a", 0, 0, 0], ["Al", "8h", 0.3409, 0.3409, 0], ["Al", "8i", 0.3241, 0, 0]], "relaxed_in": "r²SCAN", "starting_structure": "a calculated one from the Alexandria database"}, "values": {"unscreened_plasma_energy_of_free_electrons_eV": 6.2, "least_unscreened_plasma_energy_over_polarisations_eV": 5.61, "polarisation_of_plasmon_and_onset": "along c", "lowest_plasmon_eV": 17.28, "interband_onset_eV": null, "reflectance_percent": {"450 nm": 65, "550 nm": 67, "633 nm": 71, "650 nm": 71}, "permittivity_at_633_nm": {"ε1": -16, "ε2": 31}, "dip_in_reflectance": {"wavelength_nm": 460, "reflectance_percent": 64}, "interband_ε2": {"0.5 eV": 142, "0.75 eV": 109, "1 eV": 65, "1.25 eV": 44, "1.5 eV": 35, "2 eV": 29, "3 eV": 21, "5 eV": 7.4}, "plasmonic_quality_−ε1/ε2_at_633_nm": 0.51, "colour_CIELAB": {"L*": 86, "a*": 1, "b*": 2, "C*": 3}, "sunlight_absorbed_by_an_opaque_piece_percent": 26, "daylight_through_a_10_nm_film_percent": 14, "width_of_hyperbolic_range_eV": 0.0, "absorption_of_a_small_sphere_in_water_um2_per_um3": {"400 to 700 nm": 9.6, "700 to 1350 nm": 2.6}, "mean_interband_ε2_from_800_to_2500_nm": 74}, "ground_state": {"method": "r²SCAN", "program": "dft", "energy_above_hull_meV_per_atom": 94, "magnetic_order": "none"}, "notes_on_the_results": {"notes": ["The free electrons' plasma energy is 6.20 eV (5.6 across c and 7.2 along c). The plasmon is given for light polarised along c, where the crystal conducts best. With the transitions between bands, the lowest plasmon lies at 17.28 eV, where that polarisation's ε₁ rises through zero and ε₂, with the free electrons' part, is 0.18.", "For light polarised along c, the ε₂ of the transitions between bands is already over 1 at 0.3 eV, the lowest energy that is looked at, so no onset is given. A clear window, in which it stays under 1 just above the plasmon, is looked for only where the plasmon lies under 5 eV.", "At 633 nm, depending on the polarisation, it reflects 70% across c and 72% along c, a contrast of 2 points.", "The absorption of a small sphere of it in water has no strong, clear peak between 0.5 and 5 eV, but rises to 47 μm² per μm³ by 5 eV. The sphere's plasmon needs ε₁ near −3.5 and a small ε₂."]}, "run_times": {"this_property": ["r²SCAN single point with independent-particle optics (9 atoms, 648 k-points, 69 bands, k·p interpolation between the k-points): 50 s on 4 vCPUs (AMD EPYC)."]}}